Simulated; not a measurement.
{"formula": "Ca2PN3", "space_group": "Cmce", "property": "refractive index and optical absorption", "method": {"name": "r²SCAN by independent particles, moved to HSE06's gap, without excitons, local fields, phonons or spin–orbit coupling", "program": "dft", "known_error": "In our tests on 54 crystals with direct gaps over 1.2 eV, it missed the refractive index measured below the gap by 3% on average, while Abbe numbers were about a quarter too high, and absorption near the edge was often only half the measured."}, "notes": ["The onsets share the error of HSE06's gap. In our tests on 150 semiconductors to which it gave 1 to 4 eV, HSE06 missed the measured gap by 0.3 eV on average, and was up to about 1 eV too narrow in ionic ones.", "Coordinates of k are in the reciprocal axes of the conventional cell.", "The remaining notes are on the crystal's structure and ground state.", "The gap in r²SCAN is typically 20 to 30% too narrow, by our tests."], "structure": {"cell": {"a": 5.188, "b": 10.301, "c": 11.25}, "sites": [["Ca", "8f", 0, 0.0524, 0.1424], ["Ca", "8f", 0, 0.1377, 0.5741], ["P", "8f", 0, 0.2445, 0.3349], ["N", "8e", 0.25, 0.2887, 0.25], ["N", "8f", 0, 0.0888, 0.3597], ["N", "8f", 0, 0.1603, 0.9496]], "relaxed_in": "r²SCAN", "starting_structure": "a calculated one from the Materials Project"}, "values": {"refractive_index_at_long_wavelengths": 2.13, "electronic_permittivity": 4.54, "refractive_index_at_589_nm": 2.19, "refractive_index_at_589_nm_by_polarisation": {"along a": 2.14, "along b": 2.22, "along c": 2.21}, "birefringence_at_long_wavelengths": 0.072, "birefringence_at_589_nm": 0.085, "abbe_number": 27, "onset_of_direct_absorption_at_1_per_μm_eV": 4.13, "onset_above_band_gap_eV": 0.23, "onset_of_direct_absorption_at_10_per_μm_eV": 4.66, "direct_absorption_at_589_nm_per_μm": 0, "efficiency_of_an_ideal_solar_cell_0.5_μm_thick_by_direct_absorption_percent": 0.0}, "ground_state": {"method": "r²SCAN", "program": "dft", "energy_above_hull_meV_per_atom": 0, "magnetic_order": "none"}, "notes_on_the_results": {"notes": ["Every transition is moved up by 0.82 eV, which makes the least direct gap 3.94 eV, as in HSE06. The band gap in HSE06 is 3.90 eV, and without phonons nothing is absorbed between the two.", "The transition across r²SCAN's least direct gap, at the zone-boundary point k = (0, 1, 0), is forbidden or nearly so: its Kane energy 2|p|²/m is under 0.01 eV. The first transition at that point whose mean Kane energy is 1 eV or more lies 0.44 eV higher.", "Some polarisation reaches 1 per μm at 4.04 eV, and at 4.61 eV all of them do, a spread of 0.57 eV. By axis, it is first reached at 4.61 eV along a, 4.34 eV along b and 4.04 eV along c.", "Up to 11 eV, the mean ε₂, smoothed, has peaks of 5.7 at 8.1 eV and 5.9 at 9.2 eV."]}, "run_times": {"this_property": ["HSE06 single point (24 atoms, 24 k-points): 29 s on 16 vCPUs (AMD EPYC).", "r²SCAN single point with independent-particle optics, 2 runs (24 atoms, 81 k-points): 14 s (1 k-point for the optics, 77 empty bands) and 4.7 min (107 empty bands) on 4 vCPUs (AMD EPYC).", "Together these used 28 vCPU-minutes."]}}